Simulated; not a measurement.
{"material": "amorphous Zn₇₈Ga₁₂W₁₀ oxide", "nominal_atomic_percent": {"Ga": 5.31, "O": 55.75, "W": 4.42, "Zn": 34.51}, "how_its_cells_were_made": "The learned potential PET-MAD-S 1.6 cooled 6 melts of about 99 atoms (starting temperature 2400 to 2600 K) at 53 to 56 K/ps, with its pressure corrected to DFT's, to 45% of their starting temperature, and then to 300 K in a few ps. VASP, in r²SCAN+rVV10 without spin, then relaxed each glass's atoms and volume at 0 K. Springs kept the hot anions from pairing. So fast a quench leaves more disorder than a real glass has, and the composition may really crystallise or unmix.", "cell": "Number 6 of 6. One cell's values scatter about the glass's.", "atoms_in_the_cell": {"Ga": 6, "O": 55, "W": 4, "Zn": 34}, "structure": {"method": "A learned potential's quench, last relaxed in r²SCAN+rVV10 by our DFT code.", "cubic_cell_side_angstrom": 10.74, "positions_angstrom": {"Ga": [[8.46, 5.45, 5.36], [3.15, 5.88, 3.86], [5.4, 6.79, 1.73], [9.74, 2.89, 6.55], [9.01, 3.11, 0.99], [9.42, 10.72, 0.89]], "O": [[2.31, 7.24, 8.05], [0.88, 4.96, 6.95], [7.47, 10.36, 4.16], [8.0, 2.57, 2.42], [7.77, 3.44, 10.45], [4.41, 4.84, 9.91], [2.09, 3.87, 1.06], [6.93, 5.44, 8.84], [10.0, 5.13, 4.48], [5.58, 2.37, 4.44], [4.17, 6.91, 4.96], [2.4, 8.38, 10.71], [2.81, 4.19, 4.46], [3.45, 1.59, 6.73], [5.44, 7.62, 0.11], [0.65, 5.88, 9.59], [9.22, 9.83, 6.69], [8.2, 6.82, 0.5], [4.71, 1.2, 9.64], [7.66, 7.09, 5.92], [9.73, 7.26, 8.37], [10.13, 1.71, 0.4], [9.41, 8.08, 3.84], [10.15, 4.59, 0.89], [0.66, 2.46, 5.95], [4.68, 2.52, 1.5], [8.75, 4.42, 6.91], [5.91, 4.98, 1.62], [6.28, 0.46, 6.93], [1.41, 6.28, 3.27], [9.16, 1.95, 8.07], [10.04, 0.22, 2.6], [6.48, 7.67, 2.94], [3.67, 4.27, 7.36], [4.17, 9.26, 8.19], [7.92, 9.65, 1.18], [2.46, 0.79, 0.76], [1.13, 10.38, 8.14], [2.41, 8.99, 2.89], [0.45, 2.85, 3.1], [8.45, 2.08, 5.41], [10.09, 10.11, 10.0], [2.76, 1.06, 3.89], [1.23, 2.67, 9.0], [6.88, 4.87, 4.56], [5.11, 10.45, 1.38], [7.39, 8.69, 8.7], [0.42, 7.59, 6.24], [2.82, 9.33, 5.91], [4.76, 9.96, 4.15], [3.66, 6.27, 2.08], [0.85, 10.21, 4.65], [5.02, 6.65, 7.67], [10.7, 7.98, 1.43], [6.11, 3.39, 7.59]], "W": [[2.95, 10.02, 4.22], [5.05, 4.96, 8.27], [4.24, 1.05, 0.63], [0.7, 6.5, 7.8]], "Zn": [[0.72, 4.69, 2.31], [3.68, 7.72, 6.7], [8.21, 0.69, 6.88], [1.92, 7.49, 1.59], [6.79, 3.24, 5.71], [5.96, 9.62, 7.97], [0.06, 9.24, 3.02], [0.63, 1.32, 4.21], [6.46, 9.66, 2.63], [0.89, 4.07, 4.8], [8.6, 1.18, 3.61], [0.45, 9.59, 6.44], [1.17, 2.09, 1.45], [5.96, 0.55, 4.97], [6.44, 3.57, 2.92], [9.28, 9.18, 8.53], [7.79, 6.88, 7.91], [1.18, 9.43, 9.88], [7.97, 3.58, 8.59], [7.17, 8.41, 10.59], [10.72, 1.23, 9.12], [8.6, 7.76, 2.14], [7.16, 5.22, 0.1], [0.05, 6.91, 4.47], [6.06, 6.73, 4.69], [3.7, 2.56, 4.9], [8.34, 8.9, 5.21], [2.94, 10.63, 7.53], [3.94, 4.42, 1.08], [5.05, 1.77, 7.8], [2.12, 2.98, 7.37], [3.97, 8.12, 9.76], [1.02, 4.09, 10.2], [10.1, 6.52, 0.17]]}}, "density": {"method": "The volume that VASP's r²SCAN+rVV10 gave after the learned potential's quench.", "known_error": "It was 4% from the measured density (root mean square) in 45 oxide glasses and dense films.", "g_per_cm3": 5.7}, "thermal_conductivity": {"method": "Calculated by the harmonic theory of Allen and Feldman, in r²SCAN+rVV10 without spin, by our plane-wave PAW DFT code. That relaxed the cell's atoms again at its volume, to 0.003 eV/Å, and found its force constants by perturbation theory, at 500 eV and Γ. They were interpolated to 4×4×4 wavevectors, with the long-ranged forces of the Born charges. A mode's diffusivity sums its couplings to the others by the heat flux, and we gave that sum's delta function a Gaussian's standard deviation of 0.92 meV, which is four spacings of the lower half of the modes. The modes have Bose–Einstein statistics, and the structure is frozen at every temperature. Anharmonicity, the long free paths of sound waves, any electrons' heat and a film's interfaces are left out.", "known_error": "It usually reads low, and it failed its check on films. For about 55 bulk oxide glasses at room temperature, it gave a median 0.8 of the measured value, and 0.65 to 1.1 for eight in ten. About a quarter of those were measured as diffusivities, which we multiplied by our own heat capacities. For 19 oxide and nitride films the median was 0.8 too, but that range was 0.5 to 1.6, and it predicted the changes between one laboratory's films no better than assuming none. In–Zn and In–Ga–Zn oxides read 0.45 to 0.75, and no oxide of Hf or Zr could be checked. Other temperatures are nearly unchecked, and the cold values can be much lower still, as Si₃N₄'s was at 100 K.", "at_300_k_w_per_m_k": 0.726, "along_x_y_and_z_at_300_k_w_per_m_k": [0.726, 0.713, 0.739], "by_temperature_w_per_m_k": {"100 K": 0.451, "150 K": 0.568, "200 K": 0.643, "250 K": 0.692, "300 K": 0.726, "400 K": 0.766, "500 K": 0.788, "600 K": 0.801}}, "dielectric_response": {"method": "Perturbation theory in r²SCAN+rVV10 by our DFT code, on a shifted 2×2×2 mesh, with the ions' part from the harmonic modes at Γ. One soft mode can dominate that part in a cell.", "known_error": "These weren't themselves checked against measurements. In 356 oxide cells both constants were a median 2% above those of a method in VASP, whose static constant erred by about 25% against measured oxides. That one was 1.6 to 1.8 times too high for five of nine films with much La or Zr, and only 0.4 to 0.6 of the four highest measured constants, those of Nb₂O₅, SrTa₂O₆, LaLuO₃ and a bismuth borate.", "electronic_dielectric_constant": 3.98, "static_dielectric_constant": 12.4, "mean_born_charges_e": {"Ga": 2.75, "O": -1.99, "W": 4.8, "Zn": 2.17}}, "run_times": ["r²SCAN+rVV10 relaxation, perturbation theory with a field and Allen–Feldman sums in our DFT code (99 atoms): 608 s on 16 vCPUs (AMD EPYC)."]}